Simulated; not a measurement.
{"series": "Permittivity and gap: rock-salt MgO with 2 B for Mg in 16 formula units, made neutral, in the lowest arrangement found, stress-free", "what_changes": "what makes it neutral", "about": "These values are gathered from the members' own records, and the series may have further members that aren't given here. A pair of members is compared in the methods that have both. The methods disagree on it if two put it in opposite orders, each by more than any stated margin, and it's otherwise too close to tell if one is within that margin. Signs are counted likewise. A percentage is null where the mean size is within the margin. Agreement between methods doesn't show that they're right.", "quantities": [{"quantity": "1000 over the mean static permittivity", "methods_and_checks": ["DFT in VASP at 0 K, in small ordered cells, from structures that the learned potential PET-MAD proposed. Each functional has its own relaxations. Of the checks against measurements that bear on such cells, r²SCAN+rVV10 passed 2 and missed 1, as the members' records say. It missed the check of changes with doping and alloying. A doped cell is one arrangement in one shape of cell, either of which can decide the sign of a change. Measured films of about Mg₁₃Be₃O₁₆ have a permittivity of 18 (Lee and others), nearly twice MgO's, which this method misses: r²SCAN+rVV10 gives about 9.6, against MgO's 9.5."], "members": [{"member": "1 Mg vacancy", "note": "By formal charges, its ions' shifts give a polarisation in µC/cm² of 32.2 in r²SCAN+rVV10, 32.5 in PBEsol and 32.8 in the LDA.", "r²SCAN+rVV10": 107.0, "PBEsol": 99.5, "LDA": 107.6}, {"member": "2 N for O", "note": "By formal charges, its ions' shifts give a polarisation in µC/cm² of 36.7 in r²SCAN+rVV10, 37 in PBEsol and 37.2 in the LDA. Its own record lists a doubt.", "r²SCAN+rVV10": 102.1, "PBEsol": 95.9, "LDA": 102.8}], "agreement": {"margin": 0.8, "all methods": {"on_each_member's_sign": {"agree": 2, "disagree": 0}, "on_each_pair's_order": {"agree": 1, "disagree": 0}}, "PBEsol against r²SCAN+rVV10": {"on_each_member's_sign": {"agree": 2, "disagree": 0}, "on_each_pair's_order": {"agree": 1, "disagree": 0}, "mean_difference": -6.85, "mean_absolute_difference_as_percent_of_the_mean_size": 6.6, "mean_absolute_difference_in_changes_between_members_as_percent_of_their_mean_size": 26.5}, "LDA against r²SCAN+rVV10": {"on_each_member's_sign": {"agree": 2, "disagree": 0}, "on_each_pair's_order": {"agree": 1, "disagree": 0}, "mean_difference": 0.65, "mean_absolute_difference_as_percent_of_the_mean_size": 0.6, "mean_absolute_difference_in_changes_between_members_as_percent_of_their_mean_size": 2.0}}}, {"quantity": "the permittivity between fields of ±1 MV/cm along the most polarisable axis", "methods_and_checks": ["DFT in VASP at 0 K, in small ordered cells, from structures that the learned potential PET-MAD proposed. Each functional has its own relaxations. For such cells it has no check against measurements. A doped cell is one arrangement in one shape of cell, either of which can decide the sign of a change."], "members": [{"member": "1 Mg vacancy", "r²SCAN+rVV10": 11.3, "PBEsol": 12.3, "LDA": 11.2}, {"member": "2 N for O", "note": "Its own record lists a doubt.", "r²SCAN+rVV10": 10.4, "PBEsol": 11.1, "LDA": 10.3}], "agreement": {"margin": 0.3, "all methods": {"on_each_member's_sign": {"agree": 2, "disagree": 0}, "on_each_pair's_order": {"agree": 1, "disagree": 0}}, "PBEsol against r²SCAN+rVV10": {"on_each_member's_sign": {"agree": 2, "disagree": 0}, "on_each_pair's_order": {"agree": 1, "disagree": 0}, "mean_difference": 0.85, "mean_absolute_difference_as_percent_of_the_mean_size": 7.8, "mean_absolute_difference_in_changes_between_members_as_percent_of_their_mean_size": 33.3}, "LDA against r²SCAN+rVV10": {"on_each_member's_sign": {"agree": 2, "disagree": 0}, "on_each_pair's_order": {"agree": 1, "disagree": 0}, "mean_difference": -0.1, "mean_absolute_difference_as_percent_of_the_mean_size": 0.9, "mean_absolute_difference_in_changes_between_members_as_percent_of_their_mean_size": 0.0}}}, {"quantity": "the gap, in eV", "methods_and_checks": ["DFT in VASP at 0 K, in small ordered cells, from structures that the learned potential PET-MAD proposed. Each functional has its own relaxations, but for the hybrids and any G₀W₀, which are on the r²SCAN+rVV10 structures. Of the checks against measurements that bear on such cells, HSE06 passed 1 and missed none, as the members' records say. A doped cell is one arrangement in one shape of cell, either of which can decide the sign of a change."], "members": [{"member": "1 Mg vacancy", "r²SCAN+rVV10": 5.12, "PBEsol": 4.17, "LDA": 4.46, "HSE06": 6.15, "dielectric-dependent hybrid": 7.66}, {"member": "2 N for O", "note": "Its own record lists a doubt.", "r²SCAN+rVV10": 4.69, "PBEsol": 3.81, "LDA": 4.08, "HSE06": 5.6, "dielectric-dependent hybrid": 6.87}], "agreement": {"margin": 0.02, "all methods": {"on_each_member's_sign": {"agree": 2, "disagree": 0}, "on_each_pair's_order": {"agree": 1, "disagree": 0}}, "PBEsol against r²SCAN+rVV10": {"on_each_member's_sign": {"agree": 2, "disagree": 0}, "on_each_pair's_order": {"agree": 1, "disagree": 0}, "mean_difference": -0.915, "mean_absolute_difference_as_percent_of_the_mean_size": 18.7, "mean_absolute_difference_in_changes_between_members_as_percent_of_their_mean_size": 16.3}, "LDA against r²SCAN+rVV10": {"on_each_member's_sign": {"agree": 2, "disagree": 0}, "on_each_pair's_order": {"agree": 1, "disagree": 0}, "mean_difference": -0.635, "mean_absolute_difference_as_percent_of_the_mean_size": 12.9, "mean_absolute_difference_in_changes_between_members_as_percent_of_their_mean_size": 11.6}, "HSE06 against r²SCAN+rVV10": {"on_each_member's_sign": {"agree": 2, "disagree": 0}, "on_each_pair's_order": {"agree": 1, "disagree": 0}, "mean_difference": 0.97, "mean_absolute_difference_as_percent_of_the_mean_size": 19.8, "mean_absolute_difference_in_changes_between_members_as_percent_of_their_mean_size": 27.9}, "dielectric-dependent hybrid against r²SCAN+rVV10": {"on_each_member's_sign": {"agree": 2, "disagree": 0}, "on_each_pair's_order": {"agree": 1, "disagree": 0}, "mean_difference": 2.36, "mean_absolute_difference_as_percent_of_the_mean_size": 48.1, "mean_absolute_difference_in_changes_between_members_as_percent_of_their_mean_size": 83.7}}}]}